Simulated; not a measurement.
{"formula": "SrMo2O5(SeO3)2", "space_group": "P-1", "property": "vacancy", "of": {"defect": "Se vacancy", "site": ["Se", "2i", 0.2687, 0.7699, 0.6843], "charge": 0}, "method": {"name": "r²SCAN+rVV10 supercell, relaxed in a fixed cell", "program": "dft", "known_error": "In 25 pure metals the vacancy's energy was 0.3 eV from the measured one on average and up to 1.1 eV off, and five vacancies other than O's in compounds with a gap were 0.2 to 1.1 eV too low; no alloy or metallic compound was checked, and of magnetic compounds only two oxides, whose O vacancies were 0.3 and 0.9 eV too high."}, "notes": ["It is in a supercell of 96 atoms that repeats every 10.7 Å.", "In the compound the chemical potential of Se is at most its element's, and wherever it is lower, the vacancy costs less by as much.", "Only the neutral defect was calculated, though in a crystal with a gap a charged one may cost less.", "An element's sites are numbered in the order in which the structure lists them.", "The remaining notes are on the crystal's structure and ground state.", "The gap in r²SCAN+rVV10 is typically 20 to 30% too narrow, by our tests."], "caution": "Some of these results are doubtful; see the notes after them.", "structure": {"cell": {"a": 7.782, "b": 8.14, "c": 8.801, "alpha": 83.16, "beta": 65.33, "gamma": 66.4}, "sites": [["Sr", "2i", 0.0748, 0.2241, 0.4748], ["Mo", "2i", 0.2232, 0.9664, 0.0503], ["Mo", "2i", 0.2301, 0.3736, 0.8031], ["Se", "2i", 0.256, 0.5508, 0.1455], ["Se", "2i", 0.2687, 0.7699, 0.6843], ["O", "2i", 0.0984, 0.5217, 0.0647], ["O", "2i", 0.1063, 0.9027, 0.8713], ["O", "2i", 0.1199, 0.7809, 0.1948], ["O", "2i", 0.14, 0.6293, 0.7153], ["O", "2i", 0.1703, 0.4846, 0.3384], ["O", "2i", 0.1864, 0.8967, 0.5476], ["O", "2i", 0.2335, 0.1691, 0.9248], ["O", "2i", 0.2598, 0.0296, 0.2091], ["O", "2i", 0.2769, 0.2803, 0.6176], ["O", "2i", 0.4506, 0.802, 0.9293], ["O", "2i", 0.4537, 0.3881, 0.7779]], "relaxed_in": "r²SCAN+rVV10", "starting_structure": "a measured one from the Crystallography Open Database"}, "values": {"formation_energy_with_its_atom_put_in_its_element_eV": 4.4, "the_same_with_no_atom_moved_eV": 8.65, "element_as": "trigonal Se (space group P3_121)", "change_of_net_moment_muB": 2.0}, "ground_state": {"method": "r²SCAN+rVV10", "program": "dft", "energy_above_hull_meV_per_atom": 0, "magnetic_order": "none"}, "notes_on_the_results": {"notes": ["Those differ slightly, which adds to the error of any difference between the runs, and can by itself fail a check.", "Of the sites that DFT relaxed, the cheapest is Se2.", "Relaxing moves the nearest atoms: 3 O by between 0.89 Å inwards and 0.24 Å outwards. That counts only the distance from the site, and the whole move is up to 2.35 Å. The distances that shorten by 0.4 Å or more, to under 3.6 Å, are 1 O–O from 2.54 to 1.21 Å, 1 O–Sr from 4.97 to 3.01 Å, 1 Mo–O from 4.11 to 3.59 Å, 1 O–O from 3.50 to 2.78 Å, 1 O–O from 4.49 to 2.88 Å, 1 O–O from 4.15 to 2.94 Å and 6 more, which may include new bonds.", "The crystal's gap in r²SCAN+rVV10 is 2.75 eV, and the vacancy leaves 2.0 empty states in it, about 2.2 eV above the valence band. Its filled levels lie up to about 0.1 eV above the valence band.", "A learned potential (PET-OMat) gave DFT its first guesses. It also pushed the atoms around this vacancy to look for other minima, and the lowest that it reached in that way led DFT to the form that counts. Such a search can miss a still lower one. 12 further starting structures for DFT had a new bond between two of the vacancy's anions, or one anion moved into the empty site. Those gave no clearly lower form. Also relaxed: Se1 from a pushed guess, 0.38 eV higher (its largest move is O's 1.92 Å, its shortest new contact is O–O at 1.42 Å and its highest filled level lies about 0.7 eV above the valence band); Se2 from its first guess, 0.40 eV higher (its largest move is O's 2.06 Å and its shortest new contact is O–O at 1.21 Å); Se2 from the undistorted crystal, 0.49 eV higher (its largest move is O's 1.89 Å, its shortest new contact is O–O at 1.42 Å and its highest filled level lies about 0.7 eV above the valence band); Se1 from a starting structure with bonded anions, 1.09 eV higher; Se1 from its first guess, 1.22 eV higher; Se2 from a starting structure with bonded anions, 1.39 eV higher."]}, "run_times": {"this_property": ["The learned potential PET-OMat, relaxations of a supercell with a vacancy (95 atoms, 2 defect positions): 3.8 min on 16 vCPUs (AMD EPYC).", "r²SCAN+rVV10 relaxation in a fixed cell, 23 runs (8 k-points): from 33 s (96 atoms, 7 steps) to 6.0 min (95 atoms, spin-polarised, 11 steps) on 16 vCPUs, summing to 46 min.", "r²SCAN+rVV10 single point, 38 runs: from 6 s (32 atoms, 36 k-points) to 2.0 min (95 atoms, 8 k-points, spin-polarised) on 16 vCPUs, summing to 27 min.", "r²SCAN+rVV10 single point, 4 runs (95 atoms, 8 k-points, spin-polarised): 2.9 to 3.6 min each on 16 vCPUs (AMD EPYC), summing to 13 min.", "Together these used 24 vCPU-hours.", "Its runs, timed or not, include those on the perfect crystal, but not any shared ones behind its element's energy."]}}